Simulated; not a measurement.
{"formula": "CsBr", "space_group": "Pm-3m", "property": "relaxed structure and ground state", "method": {"name": "revPBE", "program": "dft", "in_general": "The crystal is relaxed with density functional theory in a plane-wave PAW code, using revPBE, a GGA functional, with spin. DFT starts from a learned potential's guess (PET-MAD or PET-OMat) where that lies near the starting structure, and from the starting structure too where the guess goes far. A few collinear magnetic orders are tried wherever a moment survives, and the relaxation keeps the starting symmetry unless such an order lowers it. All this is at 0 K, for perfectly ordered crystals, without zero-point energy, spin–orbit coupling, a Hubbard U or long-range dispersion forces."}, "values": {"volume_Å3_per_atom": 46.74, "density_g_per_cm3": 3.78, "formation_energy_eV_per_atom": -1.731, "band_gap_eV": 4.18, "least_direct_gap_eV": 4.22, "magnetic_order": "none"}, "structure": {"cell": {"a": 4.538}, "sites": [["Cs", "1a", 0, 0, 0], ["Br", "1b", 0.5, 0.5, 0.5]], "relaxed_in": "revPBE", "starting_structure": "a measured one from the Crystallography Open Database", "before_relaxation": {"space_group": "Pm-3m", "cell": {"a": 4.286}, "sites": [["Cs", "1a", 0, 0, 0], ["Br", "1b", 0.5, 0.5, 0.5]]}}, "measured": ["Measured at an unlisted temperature: a = 4.286 Å (Wyckoff, Crystal Structures, volume 1, 1963; COD 9008788). That cell is probably in the old kX units, and so may be 0.2% too short. The relaxed volume is 18.7% larger."], "notes_on_the_results": {"notes": ["Relaxed CsBr: space group Pm-3m, 2 atoms in the primitive cell, 46.74 Å³ per atom, 3.78 g/cm³", "Neighbours: Cs has 8 Br at 3.93 Å [CsBr₈ cube]. Br has 8 Cs at 3.93 Å.", "Formation energy: −1.731 eV per atom, from bcc Cs (space group Im-3m) and solid Br₂ (space group Cmce).", "Magnetism: no moments survive from a start with parallel spins.", "Band gap (revPBE): 4.18 eV, indirect, from M to Γ. The least direct gap is 4.22 eV, at Γ."]}, "run_times": {"this_calculation": ["The learned potential PET-MAD, first guess at the structure, which DFT may not use (2 atoms): 14 s on 4 vCPUs (Intel Xeon).", "revPBE single point (2 atoms, 108 k-points, spin-polarised): 1 s on 4 vCPUs (Intel Xeon).", "revPBE relaxation, 2 runs (2 atoms): 2 s (500 k-points, 2 steps) and 3 s (108 k-points, 8 steps) on 4 vCPUs (Intel Xeon).", "revPBE single point with band energies, 2 runs (2 atoms, 5×5×5 k-mesh): 1 s (bands at 51 k-points) and 1 s (bands at 20 k-points) on 4 vCPUs (Intel Xeon).", "Together these used 88 vCPU-seconds."]}}